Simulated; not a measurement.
{"step": "SiClOC(CH3)(CHC(CH3)(O))* → acac* + SiCl*", "abbreviations": {"acac": "acetylacetonate, C5H7O2"}, "face": "PtSi(011)", "about": "Part of a network of reactions for the thermal atomic layer deposition of PtSi on itself. The slab was cut from the crystal at rev-vdW-DF2's lattice (a = 5.657, b = 3.626, c = 5.967 Å), and is 8.2 Å thick, with its lowest 50% of atoms held and Si outermost. In rev-vdW-DF2 it had the lowest surface energy of 37 endings of 9 low-index faces that aren't polar, each in its smallest cell, at chemical potentials midway between those of the film's equilibria with its two neighbouring solids. In rev-vdW-DF2's tests of this slab with Cl, CO and an adatom, a finer k-mesh than the energies' moved an energy of adsorption by up to 0.02 eV (1.4%), and more held layers by 0.11 eV (9.7%), where the percentages are of those energies' mean size.", "method": "Plane-wave PAW DFT in our DFT code. rev-vdW-DF2 made the structures and vibrations, from starts that learned potentials proposed, and r²SCAN+rVV10, optB88-vdW and RPBE are single points on those structures. optB88-vdW is close kin to rev-vdW-DF2, so their agreement shows little, and RPBE has no dispersion, so it binds large fragments too weakly. A star marks what is adsorbed. Each fragment is alone in its cell on a clean face, where a film that grows is crowded and rough. Energies are electronic, with no zero-point energy unless they say so. The slab is Pt48Si48, with its lowest 48 atoms held, in a cell of 1.58 nm² by 25 Å, with a dipole correction. Its k-mesh is 2×2 shifted for structures and 2×2 shifted for energies, which are extrapolated from a Gaussian smearing of 0.2 eV. Each energy had a search for lower electronic states. rev-vdW-DF2's also tested for a magnet, and the other methods have spin only where it found one. Wavenumbers are with the slab held still, so by the reduced mass the stretch of a bond to one of its atoms is too low, by up to about half where that atom is much the lighter. Reactants and products are each at their lowest found, and apart, from runs that aren't among those timed here. Atoms count as bonded within 1.22 times the sum of their covalent radii plus 0.1 Å, and hollows of different stacking aren't told apart.", "search": "The learned potential PET-MAD began 18 scans and 40 guesses with the bonds half made, and refined the lowest, which it also tried at 24 other places. Another learned potential climbed from 32 copies of the lowest tops. DFT tried 4 of the lowest paths, and a lower one may exist. Moves between sites and conformers are taken to be faster than the step. One calculator jumped between all these structures, which is the likely cause of any warning on its trajectory's energy.", "known_errors": ["Against 15 barriers of small molecules on Ru, Rh, Ir and NiAl, derived from measurements (three are those of functionals that match molecular beams, one of them RPBE), the mean absolute error was 0.41 eV (46% of the mean size) in rev-vdW-DF2, 0.50 (55%) in r²SCAN+rVV10, 0.35 (39%) in optB88-vdW and 0.16 (18%) in RPBE. On average rev-vdW-DF2 put the 7 from the gas 0.56 eV (77%) too low, the 5 splittings on the surface 0.29 eV (31%) too low and the 3 recombinations 0.28 eV (22%) too high. In rev-vdW-DF2, 29 differences between them of over 0.2 eV (0.87 on average) were 58% off, and 86% had the right sign. So rev-vdW-DF2 missed our pass mark (0.2 eV and 25%, with differences under 50% off and 85% right in sign). RPBE met it. Trends between faces are barely tested. No measured case had a halogen, a precursor or a large ligand, or was on Mo or a silicide.", "A random 162 steps were searched again on PET-MAD alone, about three times as hard and from another seed. In rev-vdW-DF2 its top was over 0.1 eV lower (about 14% of a typical barrier) in 24, and that much higher in 11. Only 10 of the lower ones were converged saddles that lead to the products, and those were at most 0.5 eV lower.", "As a test of the program alone, VASP made r²SCAN+rVV10 single points on the same structures for 1099 steps of smaller fragments without spin. Its barriers differed from our DFT code's by a mean 0.004 eV (0.6% of their mean size), and by at most 0.03."], "outcome": "The top is a saddle that was converged on DFT's forces, with a negative curvature along its mode. DFT relaxations from its two sides gave the structures before and after it. Those could stop at 0.05 eV/Å, so either may be a shelf and no true minimum.", "top_above_the_reactants_eV": {"rev-vdW-DF2": 1.69, "r²SCAN+rVV10": 1.88, "optB88-vdW": 1.67, "RPBE": 1.19, "range": "0.69 eV, 43% of their mean size (0.21 eV without RPBE)"}, "reaction_energy_eV": {"rev-vdW-DF2": 0.67, "r²SCAN+rVV10": 0.84, "optB88-vdW": 0.69, "RPBE": 0.47, "range": "0.37 eV, 55% of their mean size (0.17 eV without RPBE)", "signs": "agree"}, "rates": {"about": "By transition-state theory, at kT/h over the highest in free energy of the top and the two sides, with no tunnelling, diffusion or count of equivalent paths. Where two fragments meet, a constant is per site, and is to be multiplied by both coverages. The adsorbate's atoms vibrate harmonically on a rigid slab, with imaginary modes and those under 50 cm⁻¹ raised to that, which understates the entropy of what is loosely bound.", "°C": [200, 300, 400], "forward": {"rev-vdW-DF2_zero_point_change_to_the_top_eV": -0.05, "rev-vdW-DF2_prefactor_over_the_top_at_300_°C_per_s": "4.7e+14", "log10_rate_constant_per_s": {"rev-vdW-DF2": [-2.9, 0.3, 2.5], "r²SCAN+rVV10": [-4.9, -1.4, 1.1], "optB88-vdW": [-2.7, 0.4, 2.6], "RPBE": [2.4, 4.6, 6.2], "range": [7.3, 6.0, 5.1], "range_without_RPBE": [2.2, 1.8, 1.5]}}, "backward": {"rev-vdW-DF2_zero_point_change_to_the_top_eV": 0.0, "rev-vdW-DF2_prefactor_over_the_top_at_300_°C_per_s": "1.7e+13", "log10_rate_constant_per_s": {"rev-vdW-DF2": [2.3, 4.3, 5.6], "r²SCAN+rVV10": [2.1, 4.1, 5.5], "optB88-vdW": [2.7, 4.6, 5.9], "RPBE": [5.4, 6.8, 7.8], "range": [3.3, 2.7, 2.3], "range_without_RPBE": [0.6, 0.5, 0.4]}}}, "in_rev-vdW-DF2": {"apart": {"SiClOC(CH3)(CHC(CH3)(O))*": "O to 1 Si; C to 1 Si; Si to 1 Pt and 1 Si", "acac*": "O to 1 Si (×2)", "SiCl*": "Si to 2 Pt and 1 Si"}, "along_the_path": {"before": {"eV_against_the_top_on_the_structures_mesh": -0.73, "parting_O14–Si15_Å": 1.77, "bonded": "O to 1 Si; Si to 1 Pt and 2 Si"}, "top": {"eV_against_the_top_on_the_structures_mesh": 0.0, "parting_O14–Si15_Å": 2.9, "bonded": "O to 1 Si; Si to 1 Pt and 2 Si"}, "after": {"eV_against_the_top_on_the_structures_mesh": -0.06, "parting_O14–Si15_Å": 3.69, "bonded": "O to 1 Si; Si to 1 Pt and 2 Si"}}, "at_the_top": {"bonds_to_the_slab_Å": {"O6–Si(s)": [1.68], "Si15–Si(s)": [2.33, 2.33], "Si15–Pt(s)": [2.73]}, "own_bonds_Å": {"C1–C5": 1.49, "C5–O6": 1.35, "C5–C7": 1.36, "C7–C9": 1.47, "C9–C10": 1.51, "C9–O14": 1.24, "Si15–Cl16": 2.09}, "bader_charge_e": -0.7, "bader_charges_e": {"C1": 0.02, "C5": 0.56, "O6": -1.36, "C7": -0.03, "C9": 0.93, "C10": -0.01, "O14": -1.11, "Si15": 0.83, "Cl16": -0.73}, "work_function_eV": {"clean": 5.07, "with_it": 4.62}, "d_band_centre_of_the_bonded_atoms_when_clean_eV": -3.28, "largest_move_of_a_slab_atom_Å": 0.14, "wavenumbers_cm-1": "51i 18 47 57 61 73 83 94 106 144 153 168 186 199 337 340 349 477 506 509 535 610 633 794 887 910 989 993 1011 1015 1160 1187 1331 1337 1356 1402 1410 1421 1427 1548 1634 2913 2919 2978 3003 3049 3050 3090", "structure_Å": "C1 0.00 0.00 2.93; H2 0.65 -0.23 2.06; H3 -0.42 -0.96 3.27; H4 0.61 0.44 3.72; C5 -1.11 0.90 2.50; O6 -1.92 0.37 1.55; C7 -1.30 2.15 3.01; H8 -0.56 2.47 3.74; C9 -2.38 3.10 2.75; C10 -2.12 4.52 3.20; H11 -3.06 5.04 3.41; H12 -1.61 5.05 2.38; H13 -1.46 4.56 4.08; O14 -3.45 2.81 2.19; Si15 -5.47 4.73 1.39; Cl16 -6.32 5.69 3.04; Si(s) -1.62 0.16 -0.08; Pt(s) -6.18 5.44 -1.15; Si(s) -6.33 3.10 -0.03; Si(s) -3.92 5.64 -0.09"}}, "run_times": ["a search for a fragment's poses with the learned potential PET-MAD (112 atoms): 890 s on 16 vCPUs (AMD EPYC).", "a search for a step's saddles with the learned potential PET-MAD (112 atoms): 858 s on 16 vCPUs (AMD EPYC).", "rev-vdW-DF2 search for a saddle and its ends in our DFT code, with the learned potential PET-MAD choosing the steps, 2 runs (112 atoms): 686 to 896 s each on 16 vCPUs (AMD EPYC).", "rev-vdW-DF2 relaxation of a slab in our DFT code (96 atoms): 43 s on 16 vCPUs (AMD EPYC).", "rev-vdW-DF2 single point on a slab in our DFT code, with a search for lower electronic states, 3 runs (96 to 112 atoms): 25 to 443 s each on 16 vCPUs (AMD EPYC, Intel Xeon).", "r²SCAN+rVV10 single point on a slab in our DFT code, with a search for lower electronic states, 2 runs (96 to 112 atoms): 137 to 159 s each on 16 vCPUs (AMD EPYC).", "optB88-vdW single point on a slab in our DFT code, with a search for lower electronic states, 2 runs (96 to 112 atoms): 42 to 153 s each on 16 vCPUs (AMD EPYC, Intel Xeon).", "RPBE single point on a slab in our DFT code, with a search for lower electronic states, 2 runs (96 to 112 atoms): 25 to 45 s each on 16 vCPUs (AMD EPYC).", "searches for saddles and their ends with a learned potential, and not DFT (112 atoms): 26 s on one shared H100.", "rev-vdW-DF2 force constants of an adsorbate by finite differences in our DFT code, 3 runs (112 atoms): 756 to 2,411 s each on 16 vCPUs (AMD EPYC, Intel Xeon)."]}